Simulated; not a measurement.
{"formula": "Ni7Sn2GeAs2", "space_group": "I4/mmm", "property": "plasma frequency and Fermi velocity", "method": {"name": "r²SCAN", "program": "The DFT code and BoltzTraP2 26.3.1", "known_error": "In our tests on 28 metals, its plasma frequencies missed the measured ones by 13% in the median and were mostly too high, most of all in the magnets Fe and FeSn, at 1.7 and 2.6 times the measured."}, "notes": ["BoltzTraP2 interpolated the bands from 721 irreducible k-points. The sums over the Fermi surface are at 300 K, without spin–orbit coupling. The plasma frequency is Drude's, unscreened. All electrons are taken to have one mean free path λ, which isn't calculated. Correlations that make electrons heavier are left out."], "values": {"plasma_frequency_eV": 4.0, "rms_fermi_velocity_1e5_m_per_s": 5.56, "resistivity_times_mean_free_path_1e-16_ohm_m2": 18.2, "lowest_plasma_frequency_eV": 1.42, "highest_plasma_frequency_eV": 4.79, "resistivity_times_mean_free_path_along_best_axis_1e-16_ohm_m2": 12.7, "resistivity_times_mean_free_path_along_worst_axis_1e-16_ohm_m2": 126}, "structure": {"cell": {"a": 3.547, "c": 28.792}, "sites": [["Ni", "2a", 0, 0, 0], ["Ni", "4e", 0, 0, 0.1922], ["Ni", "8g", 0, 0.5, 0.0615], ["Sn", "4e", 0, 0, 0.2873], ["Ge", "2b", 0, 0, 0.5], ["As", "4e", 0, 0, 0.1127]], "relaxed_in": "r²SCAN", "starting_structure": "a calculated one from the Alexandria database"}, "ground_state": {"method": "r²SCAN", "program": "dft", "energy_above_hull_meV_per_atom": 70, "magnetic_order": "none"}, "notes_on_the_results": {"notes": ["The plasma frequency is 4.79 eV in the ab plane and 1.42 along c, with a root mean square of 4.00. On their own k-mesh, these sums have 0.30 states per eV and atom at the Fermi level.", "The resistivity times λ is 12.7 × 10⁻¹⁶ Ω m² in the ab plane and 126 along c, with a harmonic mean of 18.2."]}, "run_times": {"this_property": ["r²SCAN single point with band energies (12 atoms, 256 k-points, bands at 51 k-points): 22 s on 4 vCPUs (Intel Xeon).", "r²SCAN single point with band energies, 6 runs (12 atoms, 256 k-points): from 11 s (bands at 132 k-points) to 30 s (bands at 721 k-points) on 16 vCPUs (Intel Xeon), summing to 2.2 min.", "BoltzTraP2, band interpolation and Boltzmann transport, 4 runs (12 atoms, 13 bands): from 3 s (51 irreducible k-points) to 6 s (721 irreducible k-points) on 4 vCPUs (AMD EPYC), summing to 17 s.", "Together these used 38 vCPU-minutes."]}}